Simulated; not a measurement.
{"formula": "ZnGa2Te4", "space_group": "I-4", "property": "refractive index and optical absorption", "method": {"name": "r²SCAN with spin–orbit coupling, by independent particles, with the shift that would give HSE06's gap without the coupling, and without excitons, local fields or phonons", "program": "dft", "known_error": "In our tests it missed 15 measured gaps of compounds of Tl, Pb or Bi by 0.4 eV on average, mostly too low, and eight refractive indices were 4% too high."}, "notes": ["Each transition is smeared by 0.1 eV, which limits how well an onset is placed.", "The onsets share the error of HSE06's gap. In our tests on 150 semiconductors to which it gave 1 to 4 eV, HSE06 missed the measured gap by 0.3 eV on average, and was up to about 1 eV too narrow in ionic ones.", "The remaining notes are on the crystal's structure and ground state.", "The gap in r²SCAN+rVV10 is typically 20 to 30% too narrow, by our tests.", "With spin–orbit coupling a gap in r²SCAN+rVV10 is usually too narrow, so it needn't be nearer the real one than the gap without."], "caution": "Some of these results are doubtful; see the notes after them.", "structure": {"cell": {"a": 5.968, "c": 11.82}, "sites": [["Zn", "2a", 0, 0, 0], ["Ga", "2b", 0, 0, 0.5], ["Ga", "2c", 0, 0.5, 0.25], ["Te", "8g", 0.2326, 0.2647, 0.6335]], "relaxed_in": "r²SCAN+rVV10", "starting_structure": "a calculated one from the Materials Project"}, "values": {"refractive_index_at_long_wavelengths": 2.99, "electronic_permittivity": 8.91, "refractive_index_at_589_nm": 3.56, "refractive_index_at_589_nm_by_polarisation": {"across c": 3.54, "along c": 3.58}, "birefringence_at_long_wavelengths": 0.001, "birefringence_at_589_nm": 0.037, "abbe_number": null, "onset_of_direct_absorption_at_1_per_μm_eV": 1.91, "onset_above_band_gap_eV": 0.38, "onset_of_direct_absorption_at_10_per_μm_eV": 2.45, "direct_absorption_at_589_nm_per_μm": 1.4, "efficiency_of_an_ideal_solar_cell_0.5_μm_thick_by_direct_absorption_percent": 20.3}, "ground_state": {"method": "r²SCAN+rVV10", "program": "dft", "energy_above_hull_meV_per_atom": 0, "magnetic_order": "none"}, "notes_on_the_results": {"notes": ["Every transition is moved up by 0.38 eV, which without the coupling would make the least direct gap 1.99 eV, as in HSE06. The coupling narrows r²SCAN's least direct gap by 0.28 eV, to 1.33 eV, which the shift makes 1.71 eV. It narrows r²SCAN's band gap by 0.27 eV, and the same change turns the 1.80 eV in HSE06 into 1.53 eV.", "The absorption at 589 nm is rough: near that height above the edge, a sum on this k-mesh without the coupling is up to 40% off the converged absorption. The absorption that is given below without the coupling is the converged one.", "The polarisations' onsets lie close together: their spread, from where one reaches 1 per μm to where all do, is 0.01 eV.", "Up to 9 eV, the mean ε₂, smoothed, has a peak of 14 at 5.0 eV.", "Light of 589 nm lies above the direct gap, so the index there is the real part of a complex one, which we haven't tested and which can change fast with the wavelength. The mean index rises by 0.5987 from 656 to 486 nm, for an Abbe number of 4.3, which doesn't count, since the crystal absorbs at or near those wavelengths.", "Sunlight (AM1.5G) offers 28.1 mA/cm² above the band gap of 1.53 eV, of which a film 500 nm thick on a mirror, with no reflection at its front, absorbs 18.1. With only the radiative loss of a perfect absorber with that gap, a film's efficiency would be 20.3%.", "Without the coupling, by the same functional and shift, absorption would reach 1 per μm at 2.14 eV, which is 0.34 eV above its band gap of 1.80 eV; at 589 nm the absorption would be 1.3 per μm and the index 3.48; a film's efficiency would be 17.5%.", "The remaining notes are on the crystal's structure and ground state.", "Only estimates put some other structures of this formula higher, so one may still be lower. They rest partly on a stored DFT result in the DFT code's r²SCAN, shifted by a fit to the scale of the DFT code's r²SCAN+rVV10, and partly on a structure that a learned potential relaxed, and DFT didn't."]}, "run_times": {"this_property": ["r²SCAN single point, 2 runs (7 atoms): 8 s (4×4×4 k-mesh) and 22 s (200 k-points) on 4 vCPUs.", "r²SCAN single point with band energies, 2 runs (7 atoms, 4×4×4 k-mesh): 8 s (bands at 27 k-points) and 14 s (bands at 62 k-points) on 4 vCPUs (AMD EPYC).", "HSE06 single point with band energies (7 atoms, 75 k-points, bands at 4 k-points): 60 s on 16 vCPUs (AMD EPYC).", "r²SCAN+SOC single point with band energies (7 atoms, 4×4×4 k-mesh, with a search for the band edges): 44 s on 16 vCPUs (AMD EPYC).", "r²SCAN+SOC single point with independent-particle optics (7 atoms, 128 k-points, 1,024-point k-mesh for the optics, 76 empty bands): 12 min on 16 vCPUs (AMD EPYC).", "r²SCAN single point with independent-particle optics (7 atoms, 128 k-points, 1,024-point k-mesh for the optics, 38 empty bands): 77 s on 16 vCPUs (AMD EPYC).", "r²SCAN single point with independent-particle optics (7 atoms, 75 k-points, 38 empty bands): 75 s on 4 vCPUs (AMD EPYC).", "Together these used 4.1 vCPU-hours."]}}